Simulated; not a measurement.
{"formula": "K2LiNiBr6", "space_group": "R-3m", "property": "plasma frequency and Fermi velocity", "method": {"name": "r²SCAN+U+rVV10 (U = 2.4 eV on Ni)", "program": "The DFT code and BoltzTraP2 26.3.1", "known_error": "In our tests on 28 metals, its plasma frequencies missed the measured ones by 13% in the median and were mostly too high, most of all in the magnets Fe and FeSn, at 1.7 and 2.6 times the measured."}, "notes": ["BoltzTraP2 interpolated the bands from 132 irreducible k-points. The sums over the Fermi surface are at 300 K, without spin–orbit coupling. The plasma frequency is Drude's, unscreened. All electrons are taken to have one mean free path λ, which isn't calculated. Correlations that make electrons heavier are left out.", "These figures depend on the U, and this method can leave a real Mott insulator metallic.", "These are the figures of the magnetic order that is given, and can change much with that order.", "The remaining notes are on the crystal's structure and ground state.", "r²SCAN+U+rVV10 can choose the wrong magnetic order, or give one to a crystal that really has none."], "caution": "Some of these results are doubtful; see the notes after them.", "values": {"plasma_frequency_eV": 1.3, "rms_fermi_velocity_1e5_m_per_s": 2.65, "resistivity_times_mean_free_path_1e-16_ohm_m2": 82.1, "lowest_plasma_frequency_eV": 0.2, "highest_plasma_frequency_eV": 1.59, "resistivity_times_mean_free_path_along_best_axis_1e-16_ohm_m2": 55.8, "resistivity_times_mean_free_path_along_worst_axis_1e-16_ohm_m2": null, "spin_polarisation_of_current_percent": 15}, "structure": {"cell": {"a": 7.106, "c": 37.397}, "sites": [["K", "6c", 0, 0, 0.1237], ["K", "6c", 0, 0, 0.2984], ["Li", "6c", 0, 0, 0.4174], ["Ni", "3a", 0, 0, 0], ["Ni", "3b", 0, 0, 0.5], ["Br", "18h", 0.1638, 0.8362, 0.04], ["Br", "18h", 0.1656, 0.8344, 0.4615]], "relaxed_in": "r²SCAN+U+rVV10 (U = 2.4 eV on Ni)", "starting_structure": "a calculated one from the Alexandria database"}, "ground_state": {"method": "r²SCAN+U+rVV10", "program": "dft", "energy_above_hull_meV_per_atom": 85, "magnetic_order": "ferrimagnetic", "kind_of_order_is_decided_in_this_method": false}, "notes_on_the_results": {"notes": ["The plasma frequency is 1.59 eV in the ab plane and 0.20 along c, with a root mean square of 1.30.", "The resistivity times λ is 55.8 × 10⁻¹⁶ Ω m² in the ab plane and 1500 along c, with a harmonic mean of 82.1. A product of over 999 isn't given as a value, since it is only rough, and the k-mesh's noise can make it far too low.", "The mean plasma frequency is 0.99 eV for the majority spin and 0.85 eV for the minority spin, which add in squares. In these sums the two spins have 0.13 and 0.12 states per eV and atom, with root-mean-square velocities of 2.78 and 2.51 × 10⁵ m/s. With one relaxation time, the current's spin polarisation is 15%, in favour of the majority spin.", "A plasma frequency under 0.2 eV may be mostly the k-mesh's noise.", "In this method it has few carriers, whose number rests on a slight overlap of the bands, so these figures are only rough.", "The remaining notes are on the crystal's structure and ground state.", "The magnetic order is undecided, since the lowest states are too close to rank with confidence.", "The crystal comes out as a metal with its U, which suits insulators: a U favours moments, and an order of charges or orbitals that would open a gap can be missed."]}, "run_times": {"this_property": ["r²SCAN+U+rVV10 single point with band energies, 5 runs (20 atoms, 196 k-points, spin-polarised): from 35 s (bands at 28 k-points) to 3.9 min (bands at 320 k-points) on 16 vCPUs (Intel Xeon), summing to 8.8 min.", "BoltzTraP2, band interpolation and Boltzmann transport, 3 runs (20 atoms): from 5 s (22 bands, 28 irreducible k-points) to 6 s (23 bands, 132 irreducible k-points) on 4 vCPUs (AMD EPYC), summing to 16 s.", "Together these used 2.4 vCPU-hours."]}}